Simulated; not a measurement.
{"material": "amorphous Hf₄₇La₂₉Ta₁₅Si₉ oxide", "family": "amorphous high-κ oxides", "design": {"base": "Hf", "second": "Si", "second_percent": 9, "third": "Ta", "third_percent": 15, "fourth": "La", "fourth_percent": 29, "nitrogen": 0}, "nominal_atomic_percent": {"Hf": 16.04, "La": 9.9, "O": 65.87, "Si": 3.07, "Ta": 5.12}, "method": "One cell of this glass, which learned potentials quenched from the melt and DFT then relaxed. One cell's values scatter about the glass's. Springs kept the hot anions from pairing. So fast a quench leaves more disorder than a real glass has, and the composition may really crystallise or unmix. VASP then calculated the cells in r²SCAN+rVV10 at one k-point, without spin. A cell counts as relaxed if no force is over 0.15 eV/Å. A learned potential proposes how the ions follow a strain or a field, and directions in which it slides are pinned. That can leave one cell's modulus a fifth too high. The moduli are Voigt's averages, an upper bound. Neighbours are counted within 1.32 times the cation's usual distance to its three nearest anions, and their means are over the cations. The mean bond length averages each kind of bond's median. The formation energy is from the elements' crystals and molecules, whose runs had their own cutoff and k-meshes, with no correction. The electrons' responses are plain r²SCAN's. The spectrum is of independent electrons on a finer mesh, with the empty bands raised by HSE06's shift. Tauc's line is fitted where α is 30,000 to 200,000 per cm, and no gap is given where it ends well below the cells' lowest transitions. The index is at 633 nm, from ε∞ in a finite field, with that spectrum's dispersion.", "check_against_measurements": {"summary": "Against measurements on dense films and bulk glasses of oxides and oxynitrides, this method's mean error, and its root-mean-square error in a change, were: density 1% low and 5% (45 cases); Young's modulus 18% low and 21% (29 cases); index 1% high and 3% (34 cases); dielectric constant κ 3% low and 37% (76 cases); Tauc gap 13% low and 23% (31 cases, and 1 with no value). Over amorphous materials of all sorts, they were 1% high and 2% for 50 bond lengths, and 1% high and 13% for 53 coordination numbers. No formation energy or thermal conductivity was compared.", "properties": {"density": {"bar": "met", "least_change_taken_as_resolved": "12%"}, "Young's modulus": {"bar": "missed, with an error in a change of 21% (23% among films), against a bar of 11% and 64% for predicting no change", "least_change_taken_as_resolved": "26%"}, "refractive index": {"bar": "missed, with an error in a change of 4.1% among films, against a bar of 3.5% and 19% for predicting no change", "least_change_taken_as_resolved": "7%"}, "dielectric constant κ": {"bar": "missed, with an error in a change of 37% (45% among films), against a bar of 15% and 90% for predicting no change", "least_change_taken_as_resolved": "57%"}, "Tauc gap": {"bar": "missed, with an error in a change of 23%, against a bar of 9% and 39% for predicting no change", "least_change_taken_as_resolved": "26%"}, "mean bond length": {"bar": "missed, with an error in a change of 2.7% among films, against a bar of 2% and 22% for predicting no change", "least_change_taken_as_resolved": "4%"}, "mean coordination number": {"bar": "missed, with an error in a change of 13% (15% among films), against a bar of 10% and 69% for predicting no change", "least_change_taken_as_resolved": "17%"}}}, "atoms_in_the_cell": {"Hf": 16, "La": 10, "O": 68, "Si": 3, "Ta": 6}, "density_g_per_cm3": 7.474, "youngs_modulus_gpa": 108.103, "mean_coordination": 6.143, "mean_bond_length_angstrom": 2.183, "formation_energy_ev_per_atom": -3.553, "bulk_modulus_gpa": 96.895, "shear_modulus_gpa": 41.134, "failures": [], "structure_from_the_learned_potential": {"cubic_cell_side_angstrom": 11.353, "positions_angstrom": {"Hf": [[3.239, 7.19, 1.064], [5.876, 10.55, 4.467], [3.757, 4.462, 10.485], [0.302, 1.856, 3.241], [7.498, 4.417, 9.93], [6.682, 5.157, 4.562], [8.131, 2.409, 4.87], [2.988, 7.043, 5.125], [11.12, 7.973, 6.274], [4.342, 10.503, 10.607], [7.058, 5.878, 1.503], [4.575, 9.287, 7.587], [7.067, 0.26, 7.702], [4.482, 2.219, 5.523], [2.381, 10.449, 4.959], [5.296, 1.915, 9.328]], "La": [[5.772, 1.967, 1.746], [1.907, 1.768, 0.299], [9.672, 1.979, 8.847], [8.178, 10.385, 0.334], [2.148, 7.312, 9.118], [9.639, 10.793, 4.897], [3.334, 4.343, 2.791], [0.42, 9.597, 1.388], [2.035, 0.904, 8.179], [11.279, 5.629, 0.771]], "O": [[5.814, 4.829, 2.72], [10.639, 7.504, 2.103], [6.78, 8.765, 3.872], [6.7, 6.217, 10.88], [2.353, 4.839, 8.977], [8.984, 5.214, 1.261], [7.221, 0.59, 4.25], [5.212, 11.041, 8.772], [6.22, 10.209, 6.457], [0.325, 0.512, 1.771], [4.422, 2.475, 3.585], [5.43, 1.636, 7.258], [0.662, 3.662, 4.566], [3.727, 8.979, 9.357], [9.181, 3.416, 10.645], [4.265, 8.866, 4.384], [9.868, 1.647, 4.235], [1.245, 6.244, 6.129], [4.178, 0.256, 4.959], [1.486, 7.743, 0.23], [7.304, 1.81, 9.123], [9.958, 9.611, 6.881], [5.596, 0.792, 10.988], [2.681, 2.673, 6.39], [2.319, 5.168, 0.71], [0.606, 2.82, 9.81], [0.823, 0.288, 4.746], [0.237, 8.48, 8.336], [10.668, 3.146, 1.808], [3.535, 7.667, 6.974], [5.283, 10.67, 2.51], [9.313, 9.88, 2.548], [6.996, 6.158, 6.315], [3.688, 9.255, 0.879], [7.987, 6.128, 8.859], [6.285, 9.251, 10.77], [5.553, 3.979, 9.513], [0.055, 5.501, 9.802], [7.986, 7.905, 1.274], [9.92, 8.302, 4.645], [2.916, 10.456, 6.933], [3.192, 4.945, 5.224], [2.469, 10.213, 2.92], [11.203, 0.101, 8.519], [3.593, 0.397, 1.08], [8.585, 10.951, 8.91], [10.508, 10.104, 10.828], [8.274, 1.327, 0.961], [5.255, 7.388, 2.075], [2.527, 11.27, 10.134], [1.471, 8.646, 5.215], [5.123, 6.589, 4.594], [8.468, 1.138, 6.549], [7.893, 3.124, 2.969], [6.992, 3.855, 0.545], [4.115, 3.268, 0.68], [10.043, 6.452, 6.873], [1.931, 2.584, 2.439], [6.22, 3.312, 5.309], [4.003, 6.464, 10.681], [6.16, 8.136, 8.249], [7.901, 6.391, 3.431], [3.37, 2.469, 9.573], [2.68, 6.798, 3.02], [8.591, 4.337, 5.414], [0.362, 3.901, 7.54], [8.8, 8.551, 9.696], [8.474, 3.842, 8.099]], "Si": [[5.413, 7.873, 3.622], [3.762, 10.459, 2.005], [0.804, 4.267, 9.096]], "Ta": [[9.012, 7.977, 2.884], [7.085, 7.808, 9.777], [10.261, 9.828, 8.903], [1.54, 4.264, 6.004], [8.516, 5.449, 7.066], [8.847, 3.128, 1.25]]}}, "structure_relaxed_by_dft": {"cubic_cell_side_angstrom": 11.305, "positions_angstrom": {"Hf": [[3.227, 7.15, 1.034], [5.848, 10.509, 4.473], [3.727, 4.421, 10.424], [0.323, 1.843, 3.271], [7.462, 4.335, 9.857], [6.648, 5.163, 4.556], [8.099, 2.438, 4.867], [2.97, 7.002, 5.098], [11.059, 7.964, 6.217], [4.325, 10.436, 10.583], [7.016, 5.811, 1.481], [4.575, 9.232, 7.573], [7.04, 0.28, 7.678], [4.461, 2.233, 5.531], [2.373, 10.405, 4.958], [5.282, 1.892, 9.327]], "La": [[5.786, 1.952, 1.772], [1.884, 1.774, 0.336], [9.665, 1.985, 8.792], [8.102, 10.382, 0.278], [2.125, 7.264, 9.039], [9.559, 10.761, 4.842], [3.339, 4.323, 2.783], [0.418, 9.549, 1.364], [2.042, 0.869, 8.162], [11.226, 5.613, 0.74]], "O": [[5.775, 4.779, 2.718], [10.572, 7.487, 2.056], [6.765, 8.734, 3.827], [6.629, 6.123, 10.826], [2.347, 4.785, 8.855], [8.958, 5.18, 1.269], [7.167, 0.625, 4.247], [5.166, 11.012, 8.74], [6.235, 10.154, 6.453], [0.323, 0.505, 1.793], [4.424, 2.442, 3.596], [5.422, 1.641, 7.252], [0.648, 3.652, 4.557], [3.713, 8.925, 9.329], [9.189, 3.418, 10.599], [4.25, 8.85, 4.348], [9.827, 1.669, 4.229], [1.245, 6.218, 6.119], [4.168, 0.257, 4.99], [1.489, 7.705, 0.193], [7.285, 1.882, 9.125], [9.871, 9.578, 6.832], [5.642, 0.739, 10.963], [2.652, 2.637, 6.394], [2.303, 5.103, 0.685], [0.603, 2.836, 9.803], [0.802, 0.28, 4.756], [0.244, 8.47, 8.265], [10.687, 3.142, 1.793], [3.547, 7.627, 6.929], [5.27, 10.648, 2.517], [9.213, 9.862, 2.51], [6.957, 6.177, 6.296], [3.662, 9.205, 0.911], [7.969, 6.081, 8.844], [6.212, 9.197, 10.73], [5.502, 3.961, 9.466], [0.08, 5.529, 9.718], [7.94, 7.834, 1.189], [9.869, 8.274, 4.586], [2.905, 10.378, 6.927], [3.199, 4.899, 5.217], [2.451, 10.217, 2.925], [11.154, 0.108, 8.461], [3.602, 0.403, 1.057], [8.543, 10.963, 8.911], [10.465, 10.047, 10.77], [8.291, 1.308, 0.966], [5.233, 7.336, 2.039], [2.481, 11.181, 10.122], [1.472, 8.602, 5.175], [5.084, 6.57, 4.559], [8.427, 1.16, 6.531], [7.871, 3.121, 2.96], [6.987, 3.8, 0.535], [4.141, 3.259, 0.682], [10.028, 6.436, 6.844], [1.97, 2.537, 2.483], [6.194, 3.328, 5.32], [3.968, 6.431, 10.604], [6.118, 8.048, 8.246], [7.838, 6.373, 3.392], [3.347, 2.432, 9.579], [2.66, 6.772, 2.996], [8.561, 4.372, 5.363], [0.287, 3.844, 7.503], [8.741, 8.527, 9.609], [8.436, 3.82, 8.018]], "Si": [[5.388, 7.848, 3.582], [3.747, 10.435, 2.011], [0.787, 4.255, 9.032]], "Ta": [[8.93, 7.963, 2.832], [7.044, 7.732, 9.775], [10.203, 9.784, 8.847], [1.528, 4.24, 6.005], [8.484, 5.456, 7.036], [8.857, 3.11, 1.251]]}}, "run_times": ["melt and quench on the learned potential PET-MAD-S 1.6 (with VASP's single points, to correct its pressure), 6 runs (97 to 103 atoms): 11,035 to 12,779 s each on 4 vCPUs (AMD EPYC).", "r²SCAN+rVV10 relaxation in VASP, 6 runs (97 to 103 atoms): 516 to 8,503 s each on 16 vCPUs (AMD EPYC).", "r²SCAN response to a field in VASP, 4 runs (97 to 102 atoms): 1,934 to 3,884 s each on 16 vCPUs (AMD EPYC).", "r²SCAN+rVV10 force constants in VASP, 4 runs (97 to 102 atoms): 859 to 2,258 s each on 16 vCPUs (AMD EPYC).", "r²SCAN+rVV10 elastic constants in VASP, 6 runs (97 to 103 atoms): 1,133 to 2,687 s each on 16 vCPUs (AMD EPYC, Intel Xeon).", "HSE06 levels in VASP, 4 runs (97 to 102 atoms): 313 to 441 s each on 16 vCPUs (AMD EPYC, Intel Xeon).", "r²SCAN optical spectrum in VASP, 4 runs (97 to 102 atoms): 822 to 1,637 s each on 16 vCPUs (AMD EPYC)."]}